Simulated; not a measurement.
{"material": "amorphous Si₃₅Hf₃₄La₃₁ oxynitride with 29% N", "nominal_atomic_percent": {"Hf": 13.02, "La": 11.87, "N": 17.89, "O": 43.81, "Si": 13.4}, "how_its_cells_were_made": "The learned potential PET-MAD-S 1.6 cooled 6 melts of about 100 atoms (starting temperature 4100 to 4500 K) at 91 to 99 K/ps, with its pressure corrected to DFT's, to 45% of their starting temperature, and then to 300 K in a few ps. VASP, in r²SCAN+rVV10 without spin, then relaxed each glass's atoms and volume at 0 K. Springs kept the hot anions from pairing. So fast a quench leaves more disorder than a real glass has, and the composition may really crystallise or unmix.", "cells": 6, "density": {"method": "The volume that VASP's r²SCAN+rVV10 gave after the learned potential's quench.", "known_error": "It was 4% from the measured density (root mean square) in 45 oxide glasses and dense films.", "g_per_cm3": 6.41}, "thermal_conductivity": {"method": "Calculated by the harmonic theory of Allen and Feldman, in r²SCAN+rVV10 without spin, by our plane-wave PAW DFT code. That relaxed each cell's atoms again at its volume, to 0.003 eV/Å, and found its force constants by perturbation theory, at 500 eV and Γ. They were interpolated to 4×4×4 wavevectors, with the long-ranged forces of the Born charges. A mode's diffusivity sums its couplings to the others by the heat flux, and we gave that sum's delta function a Gaussian's standard deviation of 1.1 to 1.2 meV, which is four spacings of the lower half of the modes. The modes have Bose–Einstein statistics, and the structure is frozen at every temperature. Anharmonicity, the long free paths of sound waves, any electrons' heat and a film's interfaces are left out.", "known_error": "It usually reads low, and it failed its check on films. For about 55 bulk oxide glasses at room temperature, it gave a median 0.8 of the measured value, and 0.65 to 1.1 for eight in ten. About a quarter of those were measured as diffusivities, which we multiplied by our own heat capacities. For 19 oxide and nitride films the median was 0.8 too, but that range was 0.5 to 1.6, and it predicted the changes between one laboratory's films no better than assuming none. In–Zn and In–Ga–Zn oxides read 0.45 to 0.75, and no oxide of Hf or Zr could be checked. Other temperatures are nearly unchecked, and the cold values can be much lower still, as Si₃N₄'s was at 100 K.", "numerical_tests": "In tests on three to fourteen oxide cells each, other k-points, a higher cutoff or HSE06 moved the value at 300 K by under 2%. Twice the atoms moved Al₂O₃'s by 2%, and SiO₂'s by −1 ± 8%. VASP's force constants, with our own sum, agreed within 3% in two cells.", "cautions": ["Some of these results are doubtful; see the notes after them."], "at_300_k_w_per_m_k": 0.651, "its_standard_error_over_the_cells": 0.01, "by_cell_at_300_k_w_per_m_k": {"1": 0.645, "2": 0.658, "3": 0.631, "4": 0.703, "5": 0.65, "6": 0.618}, "thermal_diffusivity_at_300_k_mm2_per_s": 0.303, "by_temperature_w_per_m_k": {"100 K": 0.349, "150 K": 0.461, "200 K": 0.545, "250 K": 0.606, "300 K": 0.651, "400 K": 0.71, "500 K": 0.744, "600 K": 0.765}, "notes_on_the_results": {"cautions": ["In cells 1 and 5, some interpolated modes away from Γ are imaginary, and are left out."]}}, "minimum_thermal_conductivity": {"method": "Cahill and Pohl's formula, for comparison, with the speeds of sound from Voigt's averages of VASP's r²SCAN+rVV10 elastic constants. For those a learned potential proposed how the ions follow a strain.", "known_error": "For about 75 oxides and nitrides, the value at 300 K was a median 1.0 times the measured one, and 0.7 to 1.6 for eight in ten. Such cells' Young's moduli average about a fifth under the measured ones, so the speeds are probably a tenth low.", "longitudinal_and_transverse_speeds_km_per_s": [4.87, 2.5], "at_300_k_w_per_m_k": 0.87, "at_high_temperature_w_per_m_k": 0.96}, "thermodynamics": {"method": "Our harmonic sums over the same r²SCAN+rVV10 modes of our DFT code, at constant volume.", "known_error": "They weren't checked against measurements. They leave out anharmonicity, expansion, the glass transition and the configurational entropy.", "heat_capacity_j_per_g_k": {"100 K": 0.146, "150 K": 0.212, "200 K": 0.264, "250 K": 0.304, "300 K": 0.336, "400 K": 0.379, "500 K": 0.405, "600 K": 0.422}, "vibrational_entropy_at_300_k_j_per_k_and_mole_of_atoms": 19.6, "zero_point_energy_mev_per_atom": 76.5}, "vibrations": {"method": "Our sums over the same harmonic r²SCAN+rVV10 modes and Allen–Feldman diffusivities of our DFT code, with the cells pooled. A participation ratio is 1 where all atoms share a mode's energy equally.", "known_error": "They weren't checked against measurements. In four cells of various glasses, VASP's wavenumbers agreed within about 5 cm⁻¹ (root mean square). So small a cell describes the lowest band poorly, and overstates a localised mode's participation ratio.", "columns": ["per cent of the modes", "their mean diffusivity in mm²/s", "per cent of the conductivity at 300 K", "their mean participation ratio at Γ", "per cent of the infrared intensity at Γ, by the Born charges of every cell"], "by_wavenumber_per_cm": {"0 to 100": [10.8, 0.527, 26.1, 0.2, 1.3], "100 to 200": [18.2, 0.327, 26.5, 0.28, 6.3], "200 to 300": [13.9, 0.24, 13.7, 0.34, 11.3], "300 to 400": [12.3, 0.251, 11.3, 0.31, 11.8], "400 to 500": [11.4, 0.265, 9.6, 0.31, 14.1], "500 to 600": [9.9, 0.271, 7.2, 0.29, 12.5], "600 to 700": [5.4, 0.212, 2.6, 0.19, 7.3], "700 to 800": [4.7, 0.114, 0.9, 0.12, 6.9], "800 to 900": [5.5, 0.123, 0.9, 0.11, 11.4], "900 to 1000": [5.5, 0.178, 1.0, 0.11, 12.6], "1000 to 1100": [1.8, 0.1, 0.1, 0.05, 3.0], "1100 to 1200": [0.6, 0.053, 0.0, 0.02, 1.4]}}, "dielectric_response": {"method": "Perturbation theory in r²SCAN+rVV10 by our DFT code, on a shifted 2×2×2 mesh, with the ions' part from the harmonic modes at Γ. One soft mode can dominate that part in a cell, so these are medians over every cell.", "known_error": "These weren't themselves checked against measurements. In 356 oxide cells both constants were a median 2% above those of a method in VASP, whose static constant erred by about 25% against measured oxides. That one was 1.6 to 1.8 times too high for five of nine films with much La or Zr, and only 0.4 to 0.6 of the four highest measured constants, those of Nb₂O₅, SrTa₂O₆, LaLuO₃ and a bismuth borate.", "electronic_dielectric_constant": 4.28, "static_dielectric_constant": 19.4, "mean_born_charges_e": {"Hf": 4.53, "La": 4.2, "N": -2.78, "O": -2.35, "Si": 3.3}}, "run_times": ["r²SCAN+rVV10 relaxation, perturbation theory with a field and Allen–Feldman sums in our DFT code, 6 runs (97 to 102 atoms): 630 to 764 s each on 16 vCPUs (AMD EPYC)."]}